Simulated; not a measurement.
{"formula": "KAmPo2", "space_group": "R-3m", "property": "Bader charges", "method": {"name": "r²SCAN+rVV10, with Bader's analysis of the density", "program": "our DFT code", "known_error": "In our tests on over 100 crystals, our DFT code's and VASP's mean charges of an element differed by 0.01 e in the median, and by about 0.3 e at most, in perchlorates, where our DFT code's match a calculation with all the electrons."}, "notes": ["A Bader charge is not an oxidation state: in a salt it's usually smaller, and in an alloy it also counts how the atoms share the space.", "Our own script averages the atoms' charges, and gives any maximum of the density on a bond between two like atoms of a non-metal or metalloid to those atoms.", "Electrons between the atoms, as in an electride, count as an atom's unless the density has a maximum there.", "The values leave out spin–orbit coupling.", "The remaining notes are on the crystal's structure and ground state.", "Nearly all the compounds of Am and Po from which the hull is built are copies of like elements' compounds, so a missing competing phase is likelier than usual.", "A partly filled 5f shell has several states in r²SCAN, and a calculation can end in one that is up to 0.1 eV per atom above the lowest, with another gap and another ranking of the magnetic orders. In our tests, r²SCAN's volumes for metals with moments on americium ran from 4 to 15% too large. In our tests against measurement, r²SCAN bound trivalent americium too weakly, by about 0.8 eV for each Am atom, and tetravalent by 0.4. So it can make americium divalent where it really isn't.", "The ground state's moments on americium are the spins alone, without the orbital moments that spin–orbit coupling brings. In trivalent americium, the usual kind, the orbital moment cancels the spin, so americium may really have no moment.", "DFT can miss strong correlation in the 5f bands of americium, so the real states at the Fermi level may be quite different.", "r²SCAN+rVV10 can give a metal moments that are too large, or that the real one lacks, and can choose the wrong order."], "caution": "The crystal's structure or ground state is in some doubt; see the notes after the results.", "values": {"mean_charges_e": {"K": 0.78, "Am": 1.41, "Po": -1.1}, "mean_basin_volumes_Å3": {"K": 23.0, "Am": 24.5, "Po": 54.4}}, "structure": {"cell": {"a": 4.685, "c": 24.659}, "sites": [["K", "3a", 0, 0, 0], ["Am", "3b", 0, 0, 0.5], ["Po", "6c", 0, 0, 0.2388]], "relaxed_in": "r²SCAN+rVV10", "starting_structure": "a guess, made by putting other elements into another crystal's structure, with its cell estimated from like compounds, by learned potentials and a fit to DFT's volumes"}, "ground_state": {"method": "r²SCAN+rVV10", "program": "our DFT code", "energy_above_hull_meV_per_atom": 9, "magnetic_order": "antiferromagnetic", "kind_of_order_is_decided_in_this_method": false}, "notes_on_the_results": {"notes": ["The remaining notes are on the crystal's structure and ground state.", "The magnetic order is undecided, since the lowest states are too close to rank with confidence."]}, "run_times": {"this_property": ["Our DFT code, r²SCAN+rVV10 single point with Bader charges (8 atoms, 784 k-points, spin-polarised): 27 s on 16 vCPUs (AMD EPYC)."]}}